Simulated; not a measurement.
{"formula": "Rb3CeNb2O8", "space_group": "P-3m1", "property": "refractive index and optical absorption", "method": {"name": "r²SCAN+U by independent particles, moved to HSE06's gap, without excitons, local fields, phonons or spin–orbit coupling", "program": "dft", "known_error": "We have no test on magnets, and in our tests on 54 other crystals with direct gaps over 1.2 eV, it missed the refractive index measured below the gap by 3% on average."}, "notes": ["In a magnet one shift for all transitions is crude, and those within an ion's own shell, which colour many such crystals, are missing. r²SCAN+U misplaces the f levels of Ce, so the transitions from or to them are unreliable.", "Spin–orbit coupling, which is left out, splits a partly filled f shell, and may change the gap and this spectrum markedly.", "The onsets share the error of HSE06's gap. We have no test on such magnets, and in our tests on 44 magnetic insulators of 3d metals HSE06 missed the measured gap by 0.7 eV on average.", "The remaining notes are on the crystal's structure and ground state.", "In our tests on UO₂, CeO₂ and CeF₃, the gap in r²SCAN+U was about 1 to 3 eV too narrow (against the measured gaps in Chen and Kaltsoyannis, J. Phys. Chem. C 126, 11426, 2022; Lukens et al., Chemical Science, 2023; and Itoh et al., Journal of Luminescence, 2009).", "r²SCAN+U can choose the wrong magnetic order, or give one to a crystal that really has none."], "caution": "The crystal's structure or ground state is in some doubt; see the notes after the results.", "values": {"refractive_index_at_long_wavelengths": 1.75, "electronic_permittivity": 3.07, "refractive_index_at_589_nm": 1.78, "refractive_index_at_589_nm_by_polarisation": {"across c": 1.76, "along c": 1.81}, "birefringence_at_long_wavelengths": 0.056, "birefringence_at_589_nm": 0.059, "abbe_number": 44, "onset_of_direct_absorption_at_1_per_μm_eV": 6.28, "onset_above_band_gap_eV": 2.84, "onset_of_direct_absorption_at_10_per_μm_eV": 6.88, "direct_absorption_at_589_nm_per_μm": 0, "efficiency_of_an_ideal_solar_cell_0.5_μm_thick_by_direct_absorption_percent": 0.3}, "structure": {"cell": {"a": 6.314, "c": 7.971}, "sites": [["Rb", "1a", 0, 0, 0], ["Rb", "2d", "1/3", "2/3", 0.3226], ["Ce", "1b", 0, 0, 0.5], ["Nb", "2d", "1/3", "2/3", 0.7665], ["O", "2d", "1/3", "2/3", 0.9909], ["O", "6i", 0.1737, 0.8263, 0.681]], "relaxed_in": "r²SCAN+U (U = 1 eV on Ce)", "starting_structure": "a calculated one, made by putting other elements into a structure from the Materials Project or the Crystallography Open Database and relaxing it with the learned potential PET-OMat"}, "ground_state": {"method": "r²SCAN+U", "program": "dft", "energy_above_hull_meV_per_atom": 1, "magnetic_order": "ferromagnetic", "kind_of_order_is_decided_in_this_method": false}, "notes_on_the_results": {"notes": ["Every transition is moved up by 1.58 eV, which makes the least direct gap 3.45 eV, as in HSE06. That is also its band gap.", "The transition across r²SCAN+U's least direct gap, at Γ, is weak: its Kane energy 2|p|²/m is 0.02 eV, as a mean over polarisations (0.03 across c and 0.00 along c). That is summed over the 2 transitions within about 0.03 eV of the lowest. No transition at that point up to 3.0 eV higher has a mean Kane energy of 1 eV.", "Direct absorption that is under 1 per μm, but can still matter in a thick piece, begins at the least direct gap of 3.45 eV.", "Some polarisation reaches 1 per μm at 6.28 eV, and at 6.51 eV all of them do, a spread of 0.23 eV. By axis, it is first reached at 6.28 eV across c and 6.51 eV along c. In between, the strongest absorption falls back to 1.2 per μm, at 6.51 eV.", "Up to 10 eV, the mean ε₂, smoothed by 0.1 eV, has peaks of 4.1 at 7.5 eV and 4.7 at 9.3 eV.", "The remaining notes are on the crystal's structure and ground state.", "The magnetic order is undecided, since the lowest states are too close to rank with confidence."]}, "run_times": {"this_property": ["HSE06 single point with band energies (14 atoms, 36 k-points, bands at 3 k-points, spin-polarised): 80 s on 16 vCPUs (AMD EPYC).", "r²SCAN+U single point with independent-particle optics, 2 runs (14 atoms, 144 k-points, spin-polarised): 49 s (1 k-point for the optics, 45 empty bands) and 16 min (76 empty bands, k·p interpolation between the k-points) on 4 vCPUs (AMD EPYC).", "Together these used 87 vCPU-minutes."]}}